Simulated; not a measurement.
{"formula": "LiTa3O8", "space_group": "C2/c", "property": "point defect", "of": {"defect": "W on Ta's site", "site": ["Ta", "8f", 0.2406, 0.0868, 0.7463]}, "method": {"name": "DD-RSH-CAM supercell at one k-point, with the atoms held where r²SCAN left them after a search in PBEsol, and corrected for its size", "program": "VASP 6.6.1, with our DFT code for the band gap and the permittivities, and pydefect 0.10.1 for the correction", "known_error": "Seventeen donors' levels were 0.19 eV from measured ones on average, but the six deeper than 0.1 eV were 0.4 off and the worst 1.7."}, "notes": ["VASP then ran DD-RSH-CAM on five of the defect's structures and on the perfect cell, with the atoms held. Those are the states that were stable in r²SCAN or might become so, with any other spin that lay lowest in PBEsol but that neither of the two could hold, and the hybrid hasn't tested any other charge. The valence-band top is the perfect cell's highest level, moved by r²SCAN's step from its k-point to the true top, and the gap of 6.1 eV is DD-RSH-CAM's by our DFT code. These values leave out spin–orbit coupling, which narrows the ground state's gap by 0.03 eV. DD-RSH-CAM's share of exact exchange falls from 100% at short range to 21% at long range, which is the inverse of the crystal's electronic permittivity, and is half way between at 0.3 Å. Where a band edge is made of d levels whose shell isn't full, DD-RSH-CAM's gap can be far too wide: by 1 to 3 eV in the monoxides from MnO to NiO (Liu et al., 2020, J. Phys.: Condens. Matter 32, 015502). In our tests it is 0.7 eV too wide in TiO₂, whose shell is empty, and in LiCoO₂, whose cobalt has no moment, it is 6.5 eV where HSE06 gives 4.2.", "Each charge's spin was chosen at a k-point that splits degenerate levels, and in PBEsol unless another came close there, so a higher one may be the true one. Only the nearest neighbours are listed, so longer bonds may be left out.", "The remaining notes are on the crystal's structure and ground state.", "In a wide-gap oxide of Ti, V, Nb, Ta, Mo or W, the gap in r²SCAN is typically 0 to 15% below the measured edge of absorption, by our tests."], "caution": "Some of these results are doubtful; see the notes after them.", "values": {"host_band_gap_eV": 6.08, "stable_charges": [1, 0, -1, -2, -3], "transition_levels": [{"charges": "+1/0", "above_valence_band_eV": 4.42, "below_conduction_band_eV": 1.66}, {"charges": "0/-1", "above_valence_band_eV": 4.86, "below_conduction_band_eV": 1.22}, {"charges": "-1/-2", "above_valence_band_eV": 5.37, "below_conduction_band_eV": 0.71}, {"charges": "-2/-3", "above_valence_band_eV": 5.81, "below_conduction_band_eV": 0.27}]}, "structure": {"cell": {"a": 9.429, "b": 11.566, "c": 5.045, "beta": 90.94}, "sites": [["Li", "4e", 0, 0.1572, 0.25], ["Ta", "4e", 0, 0.6692, 0.25], ["Ta", "8f", 0.2406, 0.0868, 0.7463], ["O", "8f", 0.1166, 0.3219, 0.0754], ["O", "8f", 0.1167, 0.1969, 0.6048], ["O", "8f", 0.1325, 0.4365, 0.5817], ["O", "8f", 0.1461, 0.0491, 0.064]], "relaxed_in": "r²SCAN", "starting_structure": "a measured one from the Crystallography Open Database"}, "ground_state": {"method": "r²SCAN", "program": "our DFT code", "energy_above_hull_meV_per_atom": 0, "magnetic_order": "none"}, "notes_on_the_results": {"notes": ["Charges from +1 to −3 were calculated, in a supercell of 96 atoms whose images lie 10.1 Å apart. There, at one mean-value k-point, away from Γ, VASP relaxed 23 defect structures with PBEsol, and then, with r²SCAN, the best at each charge that the defect held. A relaxation stops, often at its first step in the second functional, once it is predicted to gain under 4 meV more in the first or 8 meV in the second, and that gain is counted. One that runs out of steps may have up to 50 meV left. The size correction (after Kumagai and Oba) uses a static permittivity of 24 to 30 by axis. Of two sites it is on the one that is lowest at a charge of +1, by 0.28 eV in PBEsol. Its other charges were started only there, and on another site its levels may differ.", "As the Fermi level rises through the gap, the defect's charge goes from +1 to 0, then −1, then −2, then −3. (+1/0) lies 4.42 eV above the valence-band top and 1.66 eV below the conduction-band bottom. (0/−1) lies 4.86 eV above the valence-band top and 1.22 eV below the conduction-band bottom. (−1/−2) lies 5.37 eV above the valence-band top and 0.71 eV below the conduction-band bottom. (−2/−3) lies 5.81 eV above the valence-band top and 0.27 eV below the conduction-band bottom.", "Counting from the valence-band top, the study from r²SCAN's energies, in HSE06's gap of 4.9 eV, has (+1/0) at 4.06 eV; (0/−1) at 4.30 eV; (−1/−2) at 4.48 eV; (−2/−3) at 4.75 eV. That puts (+1/0) 0.88 eV, (0/−1) 0.64 eV, (−1/−2) 0.46 eV and (−2/−3) 0.19 eV below HSE06's conduction-band bottom.", "At a charge of +1, it has 5 O at 1.79 to 2.01 Å, where Ta had 5 O at 1.86 to 2.08 Å. At a charge of 0, with one unpaired electron and 81% of the atoms' spin on one W, it has 6 O at 1.84 to 2.17 Å, where Ta had 6 O at 1.86 to 2.27 Å. At a charge of −1, with two unpaired electrons and 84% of the atoms' spin on one W, it has 6 O at 1.91 to 2.16 Å, where Ta had 6 O at 1.86 to 2.27 Å. At a charge of −2, with one unpaired electron and 79% of the atoms' spin on one W, it has 6 O at 1.93 to 2.23 Å, where Ta had 6 O at 1.86 to 2.27 Å, and lies 0.4 Å off the site. At a charge of −3, it has 6 O at 1.92 to 2.27 Å, where Ta had 6 O at 1.86 to 2.27 Å, and lies 0.4 Å off the site.", "At a charge of −1, DD-RSH-CAM leaves a force of 1.7 eV/Å, net of any in the perfect cell, on an atom, so that state might gain up to some tenths of an eV by relaxing.", "Where W has a partly filled d or f shell, its levels are less sure, since its structures and spins come from semilocal functionals, and a hybrid too can misplace such a shell. That near the conduction-band bottom, and at so high a charge, (−2/−3) may not lie in the gap at all, given the error of the correction for the cell's size.", "In r²SCAN another spin lay about as low at a charge of −1 and −3. The hybrid may not have been run with that spin, so such a charge may be more stable than it seems here.", "The remaining notes are on the crystal's structure and ground state.", "The crystal's relaxation moved far from the starting structure."]}, "run_times": {"this_property": ["Our DFT code, r²SCAN DFPT permittivity and Born charges with their ground state (24 atoms, 36 k-points, further k-points of its own for the field's response): 11 s on 16 vCPUs (AMD EPYC).", "Our DFT code, RPA@r²SCAN dielectric matrix at one q-point with its ground state (24 atoms, 2 k-points, 1,147 empty bands, 150 eV screening cutoff): 28 s on 16 vCPUs (AMD EPYC).", "Our DFT code, DD-RSH-CAM single point (24 atoms, 24 k-points): 82 s on 16 vCPUs (AMD EPYC).", "Our DFT code, DD-RSH-CAM's screened stand-in single point with band energies (24 atoms, 24 k-points, bands at 3 k-points): 2.3 min on 16 vCPUs (AMD EPYC).", "Our DFT code, r²SCAN single point (24 atoms, 36 k-points): 11 s on 4 vCPUs (AMD EPYC).", "Our DFT code, HSE06 single point with band energies (24 atoms, 24 k-points, bands at 3 k-points): 90 s on 16 vCPUs (AMD EPYC).", "Our DFT code, r²SCAN single point with band energies (24 atoms, 90 k-points, bands at 4 k-points): 9 s on 16 vCPUs (AMD EPYC).", "Our DFT code, r²SCAN DFPT Γ-point phonons, permittivity and Born charges with their ground state (24 atoms, 36 k-points, further k-points of its own for the field's response): 46 s on 16 vCPUs (AMD EPYC).", "pydefect, finite-size charge corrections, 30 runs: 1 to 4 s each on 4 vCPUs, summing to 67 s.", "Its runs, timed or not, include those on the perfect crystal, and the semilocal search for the defect's structures."]}}